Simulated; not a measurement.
{"formula": "TaSe2", "space_group": "R3m", "property": "pair of antisites", "of": {"defect": "Se and Ta on each other's sites", "charge": 0}, "method": {"name": "r²SCAN+rVV10 supercell, relaxed in a fixed cell", "program": "dft", "known_error": "It wasn't checked against measurement; in seven tests a larger cell changed it by up to 0.34 eV, and may change it by more where the two atoms aren't neighbours or leave their sites."}, "notes": ["Those differ slightly, which adds to the error of any difference between the runs, and can by itself fail a check.", "Only the neutral defect was calculated, though in a crystal with a gap a charged one may cost less.", "An element's sites are numbered in the order in which the structure lists them.", "The values leave out spin–orbit coupling.", "The remaining notes are on the crystal's structure and ground state.", "The magnetic orders were compared without spin–orbit coupling, which is strong on Ta, and can change which is lowest.", "r²SCAN+rVV10 can choose the wrong magnetic order, or give one to a crystal that really has none."], "caution": "The crystal's structure or ground state is in some doubt; see the notes after the results.", "values": {"energy_to_exchange_two_nearby_atoms_eV": null}, "structure": {"cell": {"a": 3.451, "c": 19.483}, "sites": [["Ta", "3a", 0, 0, 0], ["Se", "3a", 0, 0, 0.2479], ["Se", "3a", 0, 0, 0.419]], "relaxed_in": "r²SCAN+rVV10", "starting_structure": "a calculated one from the Materials Project"}, "ground_state": {"method": "r²SCAN+rVV10", "program": "dft", "energy_above_hull_meV_per_atom": 0, "magnetic_order": "antiferromagnetic"}, "notes_on_the_results": {"notes": ["Its energy isn't settled. It changes the moments of atoms over 5.1 Å away by up to 0.3 μB, so the supercell has left the crystal's magnetic state. In a supercell of 60 atoms that repeats every 11.9 Å, the calculation gave 6.16 eV for the exchange of Se1–Ta (5.53 Å). The cell's net moment changed by 0.17 μB. A lone swap's energy in this crystal may be very different, so nothing here counts as a value. A learned potential (PET-OMat) gave DFT its first guess.", "The remaining notes are on the crystal's structure and ground state.", "In its magnetic order, a distortion shifts atoms by up to 0.01 Å, which is averaged out in the structure that is given.", "Calculated moments can open a gap as narrow as this crystal's in one that is really a metal, as r²SCAN's do in TaSe₂, though a real gap may also be wider."]}, "run_times": {"this_property": ["The learned potential PET-OMat, relaxations of a supercell with an antisite pair, 2 runs (60 atoms): 30 s (8 defect positions) and 68 s (16 defect positions) on 16 vCPUs (Intel Xeon).", "r²SCAN+rVV10 relaxation in a fixed cell, 46 runs (60 atoms, 2×2×2 k-mesh, spin-polarised): from 59 s (2 steps) to 14 min (27 steps) on 16 vCPUs (AMD EPYC), summing to 4.9 h.", "r²SCAN+rVV10 single point, 133 runs (spin-polarised): from 31 s (12 atoms, 160 k-points) to 5.8 min (60 atoms, 32 k-points) on 16 vCPUs, summing to 4.3 h.", "r²SCAN+rVV10 single point (12 atoms, 40 k-points, spin-polarised): 14 s on 4 vCPUs (AMD EPYC).", "r²SCAN+rVV10 single point, 5 runs (60 atoms, 2×2×2 k-mesh, spin-polarised): 3.7 to 9.1 min each on 16 vCPUs (AMD EPYC), summing to 31 min.", "Together these used 155 vCPU-hours.", "Its runs, timed or not, include those on the perfect crystal."]}}